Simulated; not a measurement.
{"fragment": "CHCHCHCHCCH", "formula": "C6H5", "face": "θ-CuAl₂(001)", "about": "Part of a network of reactions for the thermal atomic layer deposition of CuAl2 on itself. The slab was cut from the crystal at rev-vdW-DF2's lattice (a = 6.044, c = 4.870 Å), and is 7.1 Å thick, with its lowest 55% of atoms held and Al outermost. In rev-vdW-DF2 it had the lowest surface energy of 29 endings of 9 low-index faces that aren't polar, each in its smallest cell, at chemical potentials midway between those of the film's equilibria with its two neighbouring solids. In rev-vdW-DF2's tests of this slab with Cl, CO and an adatom, a finer k-mesh than the energies' moved an energy of adsorption by up to 0.07 eV (5.8%), a wider cell (where the site was the same) by 0.02 eV (1.8%), and more held layers by 0.10 eV (8.0%), where the percentages are of those energies' mean size. The film is taken to be this form of the crystal, though it may grow in another, or be amorphous.", "method": "Plane-wave PAW DFT. rev-vdW-DF2 made the structures and vibrations, from starts that learned potentials proposed, and r²SCAN+rVV10, optB88-vdW and RPBE are single points on those structures. optB88-vdW is close kin to rev-vdW-DF2, so their agreement shows little, and RPBE has no dispersion, so it binds large fragments too weakly. A star marks what is adsorbed. Each fragment is alone in its cell on a clean face, where a film that grows is crowded and rough. Energies are electronic, with no zero-point energy unless they say so. The slab is Al64Cu24, with its lowest 48 atoms held, in a cell of 1.46 nm² by 25 Å, with a dipole correction. Its k-mesh is 3×3 for structures and 3×3 for energies, which are extrapolated from a Gaussian smearing of 0.2 eV. Each energy had a search for lower electronic states. rev-vdW-DF2's also tested for a magnet, and the other methods have spin only where it found one. Free molecules and solids were relaxed in rev-vdW-DF2 too, in cells and meshes of their own, and each method has one cutoff for them and the slab. Atoms count as bonded within 1.22 times the sum of their covalent radii plus 0.1 Å, and hollows of different stacking aren't told apart. Wavenumbers are with the slab held still, so by the reduced mass the stretch of a bond to one of its atoms is too low, by up to about half where that atom is much the lighter.", "search": "The learned potential PET-MAD relaxed 112 starts, which were made by docking it at random sites. It then tried 96 changes to the lowest. Another learned potential relaxed 144 more starts. DFT relaxed 2 of the proposed structures.", "known_errors": ["Against 9 binding energies of H, O and small molecules on Ru, Rh and Ir, derived from measurements, the mean absolute error was 0.33 eV (29% of the mean size) in rev-vdW-DF2, 0.49 (43%) in r²SCAN+rVV10, 0.33 (29%) in optB88-vdW and 0.29 (25%) in RPBE. In rev-vdW-DF2, all of them were too strong. RPBE's error is mostly that of NH₃ and two alkanes, which it binds too weakly or not at all. In rev-vdW-DF2, 7 differences between them of over 0.2 eV (0.61 on average) were 25% off, and 100% had the right sign. So rev-vdW-DF2 missed our pass mark (0.2 eV and 25%, with differences under 50% off and 85% right in sign). Trends between faces are barely tested. No measured case had a halogen, a precursor or a large ligand, or was on Mo or a compound.", "A random 75 early fragments were searched again, about three times as hard and from another seed. In rev-vdW-DF2 that found a state over 0.1 eV lower (3% of a mean formation energy) in 6 of them, by at most 0.8 eV. The larger ones among them had had about 50 to 65 starts on PET-MAD, where later ones have 112."], "first_starts_that_became_something_else_on_PET-MAD": {"cyclo[C(CH)CHCHCHCH]*": 3, "cyclo[CCHCHCHCHCH]*": 2, "CH2CHCHCHCC*": 1, "cyclo[CCHCH(CH)CHCH]*": 1, "others": 2}, "formation_energy_eV": {"reaction": "6 CH4(g) → CHCHCHCHCCH* + 9.5 H2(g)", "rev-vdW-DF2": 6.14, "r²SCAN+rVV10": 6.86, "optB88-vdW": 5.92, "RPBE": 7.83, "range": "1.91 eV, 29% of their mean size (0.94 eV without RPBE)", "signs": "agree"}, "in_rev-vdW-DF2": {"bonded": "C to 2 Al (×3); C to 1 Al", "bonds_to_the_slab_Å": {"C1–Al(s)": [2.01, 2.07], "C3–Al(s)": [2.01, 2.48], "C8–Al(s)": [2.15], "C10–Al(s)": [1.94, 2.02]}, "own_bonds_Å": {"C1–C3": 1.43, "C3–C4": 1.42, "C4–C6": 1.39, "C6–C8": 1.44, "C8–C10": 1.53}, "bader_charge_e": -3.68, "bader_charges_e": {"C1": -1.2, "C3": -0.64, "C4": -0.05, "C6": -0.04, "C8": -0.46, "C10": -1.33}, "work_function_eV": {"clean": 4.06, "with_it": 4.02}, "largest_move_of_a_slab_atom_Å": 0.38, "wavenumbers_cm-1": "119 191 225 280 333 352 387 417 447 517 555 586 674 727 762 805 837 915 952 1000 1071 1091 1135 1219 1259 1294 1418 1460 2842 2892 2906 2970 3025", "poses_and_their_eV_above_it_on_the_structures_mesh": [["C to 2 Al (×3); C to 1 Al", 0.0], ["C to 2 Al (×3); C to 1 Al", 0.41]], "structure_Å": "C1 0.00 0.00 1.47; H2 0.40 0.71 2.22; C3 -1.26 -0.63 1.72; C4 -2.15 -0.28 2.75; H5 -1.85 0.50 3.47; C6 -3.46 -0.75 2.85; H7 -4.09 -0.25 3.60; C8 -4.11 -1.78 2.10; H9 -5.05 -2.10 2.59; C10 -3.30 -2.90 1.45; H11 -2.71 -3.45 2.21; Al(s) 1.20 -0.97 0.19; Al(s) -0.90 1.05 -0.08; Al(s) -1.92 -1.94 0.33; Al(s) -4.96 -0.88 0.34; Al(s) -4.17 -4.06 0.15"}, "run_times": ["a search for a fragment's poses with the learned potential PET-MAD (99 atoms): 620 s on 16 vCPUs (AMD EPYC).", "relaxations with a learned potential, and not DFT (99 atoms): 24 s on one shared H100.", "rev-vdW-DF2 relaxation of a slab, 3 runs (88 to 99 atoms): 45 to 350 s each on 16 vCPUs (AMD EPYC).", "rev-vdW-DF2 single point on a slab, with a search for lower electronic states, 3 runs (88 to 99 atoms): 29 to 243 s each on 16 vCPUs (AMD EPYC).", "r²SCAN+rVV10 single point on a slab, with a search for lower electronic states, 2 runs (88 to 99 atoms): 112 to 228 s each on 16 vCPUs (AMD EPYC, Intel Xeon).", "optB88-vdW single point on a slab, with a search for lower electronic states, 2 runs (88 to 99 atoms): 32 to 50 s each on 16 vCPUs (AMD EPYC).", "RPBE single point on a slab, with a search for lower electronic states, 2 runs (88 to 99 atoms): 34 to 49 s each on 16 vCPUs (AMD EPYC, Intel Xeon).", "rev-vdW-DF2 force constants of an adsorbate by finite differences in the DFT code, 2 runs (99 atoms): 805 to 2,443 s each on 16 vCPUs (AMD EPYC, Intel Xeon)."]}